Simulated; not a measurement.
{"formula": "Mg4Ga2Al", "space_group": "P-1", "property": "relaxed structure and formation energy", "method": {"name": "r²SCAN", "program": "dft", "known_error": "On alloys and other crystals with few anions or none in our tests, it missed measured formation enthalpies by 0.05 eV per atom and volumes by 1.5% on average. Its competing phases and elements may have used any of our builds. Put on one zero, their energies agreed within 0.13 meV per atom in nine of ten, but about one magnetic run in fifty ended in another state."}, "notes": ["A learned potential took the relaxation's first steps, and DFT finished it. No distortion of lower symmetry was looked for, except any that an order of spins or orbitals brings, so the crystal may be unstable against one.", "The hull is built from a list of measured and predicted phases of these elements, in the same method. Most of those were relaxed by a learned potential and then loosely by DFT, which in a few left the potential's cell as it was.", "The states at the Fermi level are averaged over about 0.1 eV.", "A label such as Mg1 counts that element's sites, in the structure's order.", "The formation energy is relative to hcp Mg, α-Ga and fcc Al.", "Our list of phases has no other structure of this formula, so none was compared."], "structure": {"cell": {"a": 5.763, "b": 6.662, "c": 8.59, "alpha": 86.85, "beta": 71.31, "gamma": 63.39}, "sites": [["Mg", "2i", 0.2334, 0.2641, 0.7662], ["Mg", "2i", 0.241, 0.759, 0.2581], ["Mg", "2i", 0.3153, 0.7112, 0.6385], ["Mg", "2i", 0.3243, 0.213, 0.1322], ["Ga", "1a", 0, 0, 0], ["Ga", "1g", 0, 0.5, 0.5], ["Ga", "2i", 0.2623, 0.5755, 0.9534], ["Al", "2i", 0.2612, 0.0758, 0.4556]], "relaxed_in": "r²SCAN", "before_relaxation": {"source": "a calculated one from the Alexandria database", "space_group": "P-1", "cell": {"a": 5.66, "b": 6.847, "c": 8.582, "alpha": 86.68, "beta": 70.8, "gamma": 66.03}, "sites": [["Mg", "2i", 0.2397, 0.262, 0.759], ["Mg", "2i", 0.244, 0.7604, 0.2519], ["Mg", "2i", 0.3262, 0.7076, 0.6321], ["Mg", "2i", 0.3282, 0.2106, 0.1294], ["Ga", "1a", 0, 0, 0], ["Ga", "1g", 0, 0.5, 0.5], ["Ga", "2i", 0.2532, 0.5769, 0.9522], ["Al", "2i", 0.2526, 0.0778, 0.4559]]}}, "values": {"formation_energy_eV_per_atom": -0.05, "energy_above_hull_meV_per_atom": 82, "cohesive_energy_eV_per_atom": 2.35, "band_gap_eV": 0.0, "states_at_fermi_level_per_eV_per_atom": 0.35, "unenhanced_sommerfeld_coefficient_mJ_per_K2_per_mol_of_atoms": 0.83, "density_g_per_cm3": 3.15, "volume_Å3_per_atom": 19.84, "magnetic_order": "none", "dimensions_of_bonding": 3, "is_polar": false, "nearest_neighbours_Å": {"Ga–Al": 2.52, "Ga–Ga": 2.52, "Mg–Ga": 2.74}, "neighbours": {"Mg1": "4 Ga at 2.79 to 3.03 Å, 2 Al at 2.87 and 2.94 Å and 6 Mg (2 at 2.88 to 2.90 and 4 at 3.30 to 3.43 Å)", "Mg2": "4 Ga at 2.80 to 3.02 Å, 2 Al at 2.84 and 2.92 Å and 8 Mg (2 at 2.88 to 2.90 and 6 at 3.33 to 3.63 Å)", "Mg3": "4 Ga (1 at 2.77, 2 at 3.25 and 1 at 3.34 Å), 3 Al (1 at 2.77, 1 at 3.21 and 1 at 3.33 Å) and 7 Mg at 3.20 to 3.48 Å", "Mg4": "6 Ga (1 at 2.74 and 5 at 3.16 to 3.34 Å), 1 Al at 2.84 Å and 9 Mg at 3.15 to 3.63 Å", "Ga1": "2 Ga at 2.52 Å (180° apart) and 10 Mg at 2.99 to 3.30 Å [distorted icosahedron]", "Ga2": "2 Al at 2.52 Å (180° apart) and 10 Mg at 3.02 to 3.34 Å [icosahedron]", "Ga3": "2 Ga at 2.52 and 2.83 Å and 8 Mg at 2.74 to 3.34 Å", "Al": "1 Ga at 2.52 Å, 8 Mg at 2.77 to 3.33 Å and 1 Al at 2.82 Å"}, "lowest_mixture_of_other_formulas": [{"formula": "Mg2Ga", "space_group": "P-62c", "share_of_atoms": 0.857, "formation_energy_eV_per_atom": -0.154, "structure_is_from": "the Materials Project"}, {"formula": "Al", "share_of_atoms": 0.143}], "energy_above_that_mixture_meV_per_atom": 82}, "notes_on_the_results": {"notes": ["No moments survive from a start with parallel spins."]}, "run_times": {"relaxation_and_ground_state": ["The learned potential PET-MAD, first guess at the structure, which DFT may not use (14 atoms): 15 s on 4 vCPUs (AMD EPYC).", "r²SCAN single point (14 atoms, 32 k-points, spin-polarised): 22 s on 4 vCPUs (AMD EPYC).", "r²SCAN single point, 3 runs (14 atoms): from 6 s (120 k-points, light settings) to 13 s (360 k-points) on 16 vCPUs (AMD EPYC), summing to 31 s.", "r²SCAN relaxation, 2 runs (14 atoms): 18 s (168 k-points, 6 steps) and 34 s (360 k-points, 5 steps) on 16 vCPUs (AMD EPYC).", "r²SCAN single point with band energies (14 atoms, 168 k-points, bands at 454 k-points): 24 s on 16 vCPUs (AMD EPYC).", "Together these used 31 vCPU-minutes."]}}